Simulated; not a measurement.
{"material": "amorphous Al₈₅Nb₁₅ oxide", "family": "optical oxide films and glasses", "design": {"base": "Al", "second": "Nb", "second_percent": 15, "third": null, "third_percent": 0, "fourth": null, "fourth_percent": 0}, "nominal_atomic_percent": {"Al": 32.08, "Nb": 5.66, "O": 62.26}, "method": "The learned potential PET-MAD-S 1.6 cooled 6 melts of about 101 atoms (starting temperature 3100 to 3600 K) at 68 to 78 K/ps, with its pressure corrected to DFT's, to 45% of their starting temperature, and then to 300 K in a few ps. r²SCAN+rVV10 then relaxed each glass's atoms and volume at 0 K. Springs kept the hot anions from pairing. So fast a quench leaves more disorder than a real glass has, and the composition may really crystallise or unmix. VASP then calculated the cells in r²SCAN+rVV10 at one k-point, without spin. A cell counts as relaxed if no force is over 0.15 eV/Å. A learned potential proposes how the ions follow a strain or a field, and directions in which it slides are pinned. That can leave one cell's modulus a fifth too high. The moduli are Voigt's averages, an upper bound. Neighbours are counted within 1.32 times the cation's usual distance to its three nearest anions, and their means are over the cations. The mean bond length averages each kind of bond's median. The formation energy is from the elements' crystals and molecules, whose runs had their own cutoff and k-meshes, with no correction. The electrons' responses are plain r²SCAN's. The spectrum is of independent electrons on a finer mesh, with the empty bands raised by HSE06's shift. Tauc's line is fitted where α is 30,000 to 200,000 per cm, and no gap is given where it ends well below the cells' lowest transitions. The index is at 633 nm, from ε∞ in a finite field, with that spectrum's dispersion.", "check_against_measurements": {"summary": "Against measurements on dense films and bulk glasses of oxides and oxynitrides, this method's mean error, and its root-mean-square error in a change, were: density 1% low and 5% (45 cases); Young's modulus 18% low and 21% (29 cases); index 1% high and 3% (34 cases); dielectric constant κ 3% low and 37% (76 cases); Tauc gap 13% low and 23% (31 cases, and 1 with no value). Over amorphous materials of all sorts, they were 1% high and 2% for 50 bond lengths, and 1% high and 13% for 53 coordination numbers. No formation energy or thermal conductivity was compared.", "properties": {"density": {"bar": "met", "least_change_taken_as_resolved": "12%"}, "Young's modulus": {"bar": "missed, with an error in a change of 21% (23% among films), against a bar of 11% and 64% for predicting no change", "least_change_taken_as_resolved": "26%"}, "refractive index": {"bar": "missed, with an error in a change of 4.1% among films, against a bar of 3.5% and 19% for predicting no change", "least_change_taken_as_resolved": "7%"}, "dielectric constant κ": {"bar": "missed, with an error in a change of 37% (45% among films), against a bar of 15% and 90% for predicting no change", "least_change_taken_as_resolved": "57%"}, "Tauc gap": {"bar": "missed, with an error in a change of 23%, against a bar of 9% and 39% for predicting no change", "least_change_taken_as_resolved": "26%"}, "mean bond length": {"bar": "missed, with an error in a change of 2.7% among films, against a bar of 2% and 22% for predicting no change", "least_change_taken_as_resolved": "4%"}, "mean coordination number": {"bar": "missed, with an error in a change of 13% (15% among films), against a bar of 10% and 69% for predicting no change", "least_change_taken_as_resolved": "17%"}}}, "density_g_per_cm3": {"mean": 3.622, "standard_error": 0.043, "cells": 6}, "youngs_modulus_gpa": {"mean": 159.435, "standard_error": 7.332, "cells": 6}, "refractive_index": {"mean": 1.811, "standard_error": 0.014, "cells": 4}, "static_dielectric_constant": {"mean": 11.025, "standard_error": 0.729, "cells": 4}, "tauc_gap_ev": {"mean": 4.559, "standard_error": 0.024, "cells": 4}, "mean_coordination": {"mean": 4.886, "standard_error": 0.037, "cells": 6}, "mean_bond_length_angstrom": {"mean": 1.852, "standard_error": 0.005, "cells": 6}, "formation_energy_ev_per_atom": {"mean": -3.151, "standard_error": 0.007, "cells": 6}, "reuss_lower_bound_on_youngs_modulus_gpa": 148.22, "neighbours": {"Al": {"O": {"number": 4.711, "median_distance_angstrom": 1.82}}, "Nb": {"O": {"number": 5.882, "median_distance_angstrom": 1.995}}, "O": {"Al": {"number": 2.431, "median_distance_angstrom": 1.82}, "Nb": {"number": 0.532, "median_distance_angstrom": 1.995}}}, "spectrum": {"note": "Near and below the gap it includes the defect states that so fast a quench leaves.", "photon_energy_ev": [3.6, 4.1, 4.6, 5.1, 5.6, 6.1, 6.6, 7.1, 7.6], "epsilon_2": [0.0, 0.001, 0.024, 0.267, 0.93, 1.501, 1.9, 1.864, 1.808]}, "notes_on_the_results": {"remarks": ["HSE06's highest filled and lowest empty levels at Γ, which may be a defect's, lie 4.16, 4.79, 4.64, 4.18 eV apart in the cells. It puts the six levels on each side of the gap 1.19 eV further apart, on average, than r²SCAN does.", "Tauc's line is fitted to the cells' mean r²SCAN spectrum of independent electrons, raised by that much, where α is 30,000 to 200,000 cm⁻¹. α first reaches 10,000 cm⁻¹ at 4.85 eV and 100,000 cm⁻¹ at 5.50 eV.", "The cells' own indices are 1.827, 1.769, 1.816, 1.830, and those cells' mean density is 3.622 g/cm³."]}, "run_times": ["melt and quench on the learned potential PET-MAD-S 1.6 (with VASP's single points, to correct its pressure), 6 runs (100 to 101 atoms): 5,483 to 7,530 s each on 4 vCPUs (AMD EPYC).", "r²SCAN+rVV10 relaxation in VASP, 6 runs (100 to 101 atoms): 255 to 521 s each on 16 vCPUs (AMD EPYC, Intel Xeon).", "r²SCAN response to a field in VASP, 4 runs (100 to 101 atoms): 921 to 1,484 s each on 16 vCPUs (AMD EPYC).", "r²SCAN+rVV10 force constants in VASP, 4 runs (100 to 101 atoms): 403 to 624 s each on 16 vCPUs (AMD EPYC, Intel Xeon).", "r²SCAN+rVV10 elastic constants in VASP, 6 runs (100 to 101 atoms): 590 to 914 s each on 16 vCPUs (AMD EPYC, Intel Xeon).", "HSE06 levels in VASP, 4 runs (100 to 101 atoms): 111 to 301 s each on 16 vCPUs (AMD EPYC, Intel Xeon).", "r²SCAN optical spectrum in VASP, 4 runs (100 to 101 atoms): 415 to 600 s each on 16 vCPUs (AMD EPYC, Intel Xeon)."]}